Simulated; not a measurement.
{"formula": "K3PdIn3O8", "space_group": "R-3m", "property": "electric field gradients and quadrupole couplings", "method": {"name": "r²SCAN", "program": "dft", "known_error": "In our tests on 74 crystals, 83 quadrupole couplings of various elements lay typically 10% from the measured ones, and within 25% four times in five, though small ones can be far off."}, "notes": ["The gradients are for atoms at rest. Vzz is the tensor's principal value of largest size. A coupling is the size of eQVzz/h, for the isotope's tabulated quadrupole moment Q (Stone, IAEA, INDC(NDS)-0833, 2021). A site's number counts its element's sites in the structure's order.", "Spin–orbit coupling is left out, which can move the gradients at and beside In. In our tests it moved some heavy elements' by next to nothing, and Bi's in Bi₂Se₃ by over half.", "The remaining notes are on the crystal's structure and ground state.", "The gap of an oxide of Zn, Cd, In or tetravalent Sn in r²SCAN is often half the real one."], "structure": {"cell": {"a": 6.479, "c": 18.48}, "sites": [["K", "9d", 0.5, 0, 0.5], ["Pd", "3a", 0, 0, 0], ["In", "9e", 0.5, 0, 0], ["O", "6c", 0, 0, 0.2725], ["O", "18h", 0.1555, 0.8445, 0.0579]], "relaxed_in": "r²SCAN", "starting_structure": "a guess, made by putting other elements into another crystal's structure, and relaxing or resizing it with learned potentials"}, "values": {"sites": {"K": {"Vzz_1e21_V_per_m2": -5.25, "asymmetry": 0.19, "isotope": "39K", "quadrupole_coupling_size_MHz": 7.65, "highest_NQR_line_MHz": 3.85}, "Pd": {"Vzz_1e21_V_per_m2": null}, "In": {"Vzz_1e21_V_per_m2": 9.73, "asymmetry": 0.07, "Vzz_axis": "at 78° to its shortest bond (to O)", "isotope": "115In", "quadrupole_coupling_size_MHz": 182, "highest_NQR_line_MHz": 30.2}, "O1": {"Vzz_1e21_V_per_m2": -1.95, "asymmetry": 0.0, "isotope": "17O", "quadrupole_coupling_size_MHz": 1.21, "highest_NQR_line_MHz": 0.362}, "O2": {"Vzz_1e21_V_per_m2": 10.0, "asymmetry": 0.32, "isotope": "17O", "quadrupole_coupling_size_MHz": 6.2, "highest_NQR_line_MHz": 1.82}}}, "ground_state": {"method": "r²SCAN", "program": "dft", "energy_above_hull_meV_per_atom": 0, "magnetic_order": "none"}, "notes_on_the_results": {"notes": ["In 10²¹ V/m², Vzz comes out as −2.2 (asymmetry 0.00) at Pd. That isn't given as a value, since it's what is left of large parts that cancel, on which our codes have disagreed.", "Among the atoms of In, Vzz lies along 3 different directions.", "By Löwdin's projections, In's p orbital along the axis of Vzz holds 0.38 electrons, and the two across it 0.42 each on average. These counts move charge from anions to cations, so they compare only between sites with like neighbours, and to about 0.03 electron. In our tests an imbalance of under 0.2 electron followed the gradient poorly."]}, "run_times": {"this_property": ["r²SCAN single point with electric field gradients (15 atoms, 200 k-points): 20 s on 4 vCPUs (Intel Xeon).", "r²SCAN single point (15 atoms, 200 k-points): 19 s on 4 vCPUs (Intel Xeon).", "Together these used 2.6 vCPU-minutes."]}}